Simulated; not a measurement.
{"formula": "Hf5ZrN6", "space_group": "C2/m", "property": "orbital make-up of the electronic states", "method": {"name": "r²SCAN, with Löwdin's projections of the states", "program": "our DFT code", "known_error": "In our tests on 61 crystals, our DFT code and VASP agreed within 0.05 eV on a centre and 1 point on a share nine times in ten, but another choice of orbitals often changes a share by 10 to 60% of itself, and typically moves a centre by 0.1 eV, or by 0.3 for an early metal's d and 0.7 for a metal's p."}, "notes": ["Our DFT code projects the states on free atoms' orbitals, made orthogonal by Löwdin's method, and our own script averages over energy, so counts and shares are approximate.", "A shell's centre is the mean energy of the middle 80% of its filled states, over all its element's atoms, and its marks are the means around their 10% and 90% points. Its count includes its share of the bonds, so a formally empty shell has one too.", "What a shell has below the lowest energy that is counted, as in the 2s bands of N, O and F, is left out, so its count can be short.", "Energies are from the Fermi level, and states are counted down to −12 eV. A shell may have gaps between its marks, so its centre is a mean and needn't be a level. Weight in a distant band can pull a mark far out, and the centre too.", "Densities of states are of both spins, and are converged to about 5%, except beside narrow peaks and in dips. Those at the Fermi level are averaged over about 0.1 eV, so beside a steep edge they take in its tail.", "The rest of the states lies in shells that aren't named, such as most elements' outer s, or in no orbital, as between the atoms. Most metals' empty p shells aren't projected on, so their neighbours' counts and shares take in part of that weight.", "These states are calculated without spin–orbit coupling, which would split Hf 5d."], "values": {"filled_shells": {"Hf 5d": {"electrons_per_atom": 2.4, "centre_eV": -4.82, "lower_mark_eV": -7.6, "upper_mark_eV": -0.6}, "Zr 4d": {"electrons_per_atom": 2.6, "centre_eV": -4.07, "lower_mark_eV": -7.3, "upper_mark_eV": -0.4}, "N 2p": {"electrons_per_atom": 4.1, "centre_eV": -5.86, "lower_mark_eV": -7.6, "upper_mark_eV": -4.0}}, "states_at_the_fermi_level_per_eV_per_atom": 0.29, "mean_states_per_eV_per_atom_in_ranges_from_the_fermi_level": {"−1.5 to 0 eV": 0.22, "−0.3 to 0 eV": 0.28, "0 to 0.3 eV": 0.31, "0 to 1.5 eV": 0.34}, "shares_at_the_fermi_level_percent": {"Hf 5d": 61, "N 2p": 17, "Zr 4d": 17, "the rest": 4}, "states_at_the_fermi_level_per_eV_per_atom_of_its_element": {"Hf 5d": 0.43, "Zr 4d": 0.6, "N 2p": 0.1}}, "structure": {"cell": {"a": 5.557, "b": 9.625, "c": 5.554, "beta": 109.46}, "sites": [["Hf", "2a", 0, 0, 0], ["Hf", "4g", 0, 0.3347, 0], ["Hf", "4h", 0, 0.1659, 0.5], ["Zr", "2d", 0, 0.5, 0.5], ["N", "4i", 0.2449, 0, 0.7536], ["N", "8j", 0.2456, 0.1699, 0.246]], "relaxed_in": "r²SCAN", "starting_structure": "a calculated one from the Alexandria database"}, "ground_state": {"method": "r²SCAN", "program": "our DFT code", "energy_above_hull_meV_per_atom": 41, "magnetic_order": "none"}, "notes_on_the_results": {"notes": ["Within 1.5 eV of the Fermi level the density of states, per eV and atom and averaged over about 0.1 eV, is highest (0.38) at the upper end of that range. Within 1.5 eV of the Fermi level it is lowest (0.15) at the lower end of that range."]}, "run_times": {"this_property": ["Our DFT code, r²SCAN single point with density of states (12 atoms, 448 k-points, 2,548-point k-mesh for the density of states): 47 s on 16 vCPUs (AMD EPYC)."]}}